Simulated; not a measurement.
{"series": "Guests making the same hops into vacancies of amorphous Ti₄₂Si₈N₅₀, in which only the guest changes", "guest": "K", "host": "amorphous Ti₄₂Si₈N₅₀", "what": "One K atom on a site of Ti, hopping into a vacancy of that site's element beside it. A real glass needn't diffuse by vacancies, which can close up, above all when it's warm.", "method": "Plane-wave PAW DFT in our DFT code, in neutral cells at the host's own lattice, with a Gaussian smearing of 0.1 eV and no vibrational terms. r²SCAN relaxed the atoms to about 0.025 eV/Å, and ran climbing-image elastic bands to 0.06, at the one k-point (¼, ¼, ¼) and without the program's default test that a top has only one unstable direction. Its energies are single points with a search for lower electronic states, on a shifted 2×2×2 mesh, with a smooth cutoff centred on 510 eV, and are extrapolated to no smearing. PBEsol and RPBE have the same structures, scaled to the host's volume in that functional, with no relaxation or search of their own, so a very low barrier can come out negative. They start from r²SCAN's state, or for a foreign guest from V to Ni afresh, with a moment on it.", "search": "The learned potential PET-MAD-S 1.6 tried 24 random vacancies, each with up to three of its nearest like atoms. 20 stayed open at both ends of a hop with a barrier, and each took its easiest such hop. r²SCAN ran 12 of them for the host's own atom, and these are among those that it confirmed. So they aren't a fair sample of all its sites, and probably favour that atom over a guest. A guest starts from that atom's band. The potential also relaxed three bowed paths for it, and r²SCAN ran the lowest that went another way, if that was about as low. Other neighbours' hops, and the vacancy's way back round the guest, weren't tried.", "definitions": "The substitution energy is that of exchanging a host atom for the guest, with both elements as reservoirs. It and the binding count from any lower state to which the host relaxed once its atom was put back (host_settled_by_eV). A vacancy's formation energy is against its own element too. The binding is positive where the guest makes the vacancy cheaper to form. The barrier is the path's top over its start. The activation over the host's own atom is the guest's barrier, less that atom's on the same hop and less the binding. An element's reference is its crystal, relaxed in each functional: body-centred cubic K; hexagonal close-packed Ti. A rate is (kT/h) exp(−barrier/kT), with that prefactor assumed, for a guest that is already at the start. It ignores the hop back, and so is no rate of diffusion. Neighbours lie within 0.45 Å of the sum of the two covalent radii. Charges and volumes are Bader's, and are null where the program warned of unstable basins at or beside the guest, and for Be, whose charges proved erratic. Moments are Hirshfeld's, and in a host that is otherwise no magnet a small one on the cell alone may be an artefact. atoms_near lists those within 3.6 Å of the guest, by their x, y and z from it in Å. band is at the one k-point, and gives each image's distance of the guest from its start in Å, and its energy in eV. Of the other bands, an unfinished one was usually stopped as too high, so its top is no saddle, and one to no well ends under 0.05 eV below its top. band's_warnings are the program's own codes. estimated_change_at_a_relaxed_volume_eV comes from the pressures and the bulk modulus, and isn't included in any value.", "lab_check": "This sort of host hasn't been checked. In metallic glasses, changes between guests in the main method's mean activation over the host's own atom missed those in measured activation energies of diffusion by 105% of their size.", "known_errors": "Sites differ, and one guest's barriers in one host scatter by a median 60% of their mean. A missed path leaves a barrier too high. Twice as many bowed paths from another seed moved 48 barriers by a mean of 0.000 eV (0.0% of their mean size). Going from the one k-point to the mesh moved 1309 barriers of voids and vacancies by a mean of 0.05 eV (5% of their mean size), and a 3×3×3 mesh then moved 16 voids' barriers by a mean of 0.02 eV (1% of their mean size). VASP's r²SCAN, on the same structures, differed from 23 barriers by a mean of 0.005 eV (0.5% of their mean size). The test of a top's order left 13 voids' barriers unchanged, 12 of them in metallic glasses. Three more, in trial cells of nitrides, gave no comparison, as the repeat found a lower start. No larger cell was tried.", "the_host": {"cells": "3 periodic cells with no surface, chosen from four or five for a low energy and no strong Bragg peak, though so small a cell can be partly ordered or demixed. Learned potentials quenched them from the melt (NEP89, under 1 GPa, at about 100 and 400 K/ps; PET-MAD-S 1.6 at about 200 K/ps), with springs to keep hot anions from pairing. The learned PET-MAD-S 1.6 annealed each briefly and kept whichever of 560 or more local disturbances, swaps of unlike atoms among them, lowered it, and r²SCAN relaxed it to about zero stress. Such a glass can still settle further, and a deposited film can be more porous, less pure or crystalline.", "atoms_in_a_cell": {"N": 60, "Si": 10, "Ti": 50}, "in_r²SCAN_without_spin": {"density_g_cm3": 4.37, "one_cell's_rough_bulk_modulus_GPa": 180, "states_at_the_Fermi_level_per_eV_and_atom": 0.34, "mean_Bader_charges_e": {"N": -1.82, "Si": 1.97, "Ti": 1.79}}}, "over_the_hops": {"on_Ti_sites": {"substitution_energy_eV": {"count": 4, "mean": {"r²SCAN": 3.2, "PBEsol": 3.36, "RPBE": 3.36}, "r²SCAN's_range": [2.13, 4.32], "r²SCAN's_standard_error": 0.49, "methods'_agreement_beyond_0.05_eV": {"on_each_member's_sign": {"agree": 4, "disagree": 0}, "on_each_pair's_order": {"agree": 6, "disagree": 0}}}, "binding_to_the_vacancy_eV": {"count": 1, "mean": {"r²SCAN": 0.26, "PBEsol": 0.55, "RPBE": 0.28}, "methods'_agreement_beyond_0.05_eV": {"on_each_member's_sign": {"agree": 1, "disagree": 0}}}, "barrier_eV": null, "activation_over_the_host's_own_atom_eV": null}}, "hops": [{"hop": 1, "cell": 1, "between_sites_of": "Ti", "no_barrier": "From both sites the guest relaxed to within 1 Å of one place, so it makes no hop between them.", "doubts": ["Some of these results are doubtful; see the notes after them."], "substitution_energy_eV": {"r²SCAN": 2.71, "PBEsol": 3.03, "RPBE": 2.97}, "binding_to_the_vacancy_eV": {"r²SCAN": 0.26, "PBEsol": 0.55, "RPBE": 0.28}, "barrier_of_the_host's_own_atom_eV": {"r²SCAN": 1.4, "PBEsol": 1.41, "RPBE": 1.25}, "vacancy's_formation_energy_with_no_guest_eV": {"r²SCAN": 3.11, "PBEsol": 3.57, "RPBE": 2.77}, "in_r²SCAN": {"with_no_vacancy": {"distance_from_the_site_Å": 0.7, "neighbours": {"N": {"count": 8, "shortest_Å": 2.43, "mean_Å": 2.73}, "Si": {"count": 2, "shortest_Å": 2.99, "mean_Å": 3.07}, "Ti": {"count": 10, "shortest_Å": 2.81, "mean_Å": 3.3}}, "charge_e": 0.7, "volume_Å³": 14.2, "moment_μB": 0.0, "cell's_moment_μB": 0.3}, "at_the_start": {"neighbours": {"N": {"count": 7, "shortest_Å": 2.39, "mean_Å": 2.72}, "Si": {"count": 2, "shortest_Å": 3.05, "mean_Å": 3.12}, "Ti": {"count": 10, "shortest_Å": 2.93, "mean_Å": 3.39}}, "charge_e": 0.72, "volume_Å³": 14.9, "moment_μB": 0.0, "cell's_moment_μB": 0.9, "atoms_near": "N -1.22 -1.82 0.97; N 0.89 1.53 1.84; N -0.25 0.44 -2.53; N 2.37 -1.19 0.35; N -0.82 2.69 0.05; N 2.18 1.75 -0.82; Ti 0.56 2.08 -1.98; Si -0.60 2.42 1.76; N -1.90 1.30 2.04; Ti -0.67 -0.12 3.09; Si 2.06 2.30 0.82; Ti 3.00 0.01 -1.10; Ti 0.21 -1.39 -2.92; N -3.17 0.30 -0.67; Ti -2.86 -1.59 0.13; N 2.07 -1.33 -2.28; Ti 1.86 -2.75 -0.71; Ti -2.31 0.17 -2.54; Ti -0.86 -3.49 0.09"}}, "notes_on_the_results": {"doubts": ["At the start, a host atom lies over 1 Å from its place in the hop of the host's own atom."]}}, {"hop": 2, "cell": 1, "between_sites_of": "Ti", "no_barrier": "From both sites the guest relaxed to within 1 Å of one place, so it makes no hop between them.", "no_binding": "The guest's places with and without the vacancy are 2.7 Å apart, so the difference between two sites would count as binding.", "doubts": ["At the start, the guest lies over 1 Å from its place in the hop of the host's own atom."], "substitution_energy_eV": {"r²SCAN": 4.32, "PBEsol": 4.43, "RPBE": 4.59}, "barrier_of_the_host's_own_atom_eV": {"r²SCAN": 1.17, "PBEsol": 1.16, "RPBE": 1.02}, "in_r²SCAN": {"with_no_vacancy": {"distance_from_the_site_Å": 0.6, "neighbours": {"N": {"count": 7, "shortest_Å": 2.46, "mean_Å": 2.66}, "Si": {"count": 1, "shortest_Å": 3.01, "mean_Å": 3.01}, "Ti": {"count": 9, "shortest_Å": 2.58, "mean_Å": 3.13}}, "charge_e": 0.66, "volume_Å³": 13.7, "moment_μB": 0.0}, "at_the_start": {"neighbours": {"N": {"count": 6, "shortest_Å": 2.36, "mean_Å": 2.59}, "Si": {"count": 1, "shortest_Å": 2.73, "mean_Å": 2.73}, "Ti": {"count": 12, "shortest_Å": 2.74, "mean_Å": 3.3}}, "charge_e": 0.66, "volume_Å³": 13.7, "moment_μB": 0.0, "atoms_near": "N -1.33 1.93 -0.29; N -1.41 -1.35 1.60; N 0.72 -2.31 -0.83; N 1.06 0.56 -2.34; N -2.01 -0.65 -1.60; Si 1.68 2.11 0.41; Ti 0.49 -0.49 2.65; N 1.38 1.35 2.03; Ti -0.32 2.45 -1.81; Ti -0.35 -2.89 0.98; Ti -2.76 -1.40 0.20; Ti -1.00 -2.40 -1.83; Ti 2.44 -2.12 0.21; Ti 1.53 -1.49 -2.44; N 1.30 -2.25 1.95; Ti 2.85 0.80 -1.44; Ti -2.84 1.25 -1.32; Ti -0.94 -0.08 -3.28"}}}, {"hop": 3, "cell": 2, "between_sites_of": "Ti", "no_barrier": "From both sites the guest relaxed to within 1 Å of one place, so it makes no hop between them.", "no_binding": "The guest's places with and without the vacancy are 2.1 Å apart, so the difference between two sites would count as binding.", "doubts": ["At the start, the guest lies over 1 Å from its place in the hop of the host's own atom."], "substitution_energy_eV": {"r²SCAN": 3.64, "PBEsol": 3.68, "RPBE": 3.69}, "barrier_of_the_host's_own_atom_eV": {"r²SCAN": 0.87, "PBEsol": 0.89, "RPBE": 0.82}, "vacancy's_formation_energy_with_no_guest_eV": {"r²SCAN": 3.94, "PBEsol": 4.28, "RPBE": 3.41}, "in_r²SCAN": {"with_no_vacancy": {"distance_from_the_site_Å": 0.6, "neighbours": {"N": {"count": 8, "shortest_Å": 2.43, "mean_Å": 2.69}, "Ti": {"count": 12, "shortest_Å": 2.9, "mean_Å": 3.33}}, "charge_e": 0.72, "volume_Å³": 14.6, "moment_μB": 0.0}, "at_the_start": {"neighbours": {"N": {"count": 7, "shortest_Å": 2.61, "mean_Å": 2.91}, "Si": {"count": 1, "shortest_Å": 3.37, "mean_Å": 3.37}, "Ti": {"count": 9, "shortest_Å": 3.11, "mean_Å": 3.5}}, "charge_e": 0.8, "volume_Å³": 18.0, "moment_μB": 0.0, "atoms_near": "N -1.23 -2.27 -0.41; N -2.36 0.24 -1.63; N 2.13 0.40 1.89; N 2.69 0.44 -0.99; N 0.16 -0.72 -2.86; N -1.27 2.55 0.94; Ti 2.51 1.67 0.74; N 1.93 -2.25 0.95; Ti -1.37 1.56 2.54; N 1.51 2.89 -0.48; Si -2.12 -2.35 1.16; N 1.63 -2.51 -1.58; Ti -2.84 -1.46 -1.25; Ti -0.20 -2.60 -2.28; Ti 2.07 -0.79 -2.67; Ti 3.21 -1.46 -0.24"}}}, {"hop": 4, "cell": 3, "between_sites_of": "Ti", "no_barrier": "The guest hardly rests at its start, as its path rises by under 0.05 eV, on the band or in the single points.", "no_binding": "The pair falls from its start with hardly any barrier, so that is no resting place.", "doubts": ["Some of these results are doubtful; see the notes after them."], "substitution_energy_eV": {"r²SCAN": 2.13, "PBEsol": 2.32, "RPBE": 2.17}, "barrier_of_the_host's_own_atom_eV": {"r²SCAN": 0.74, "PBEsol": 0.69, "RPBE": 0.67}, "vacancy's_formation_energy_with_no_guest_eV": {"r²SCAN": 3.92, "PBEsol": 4.15, "RPBE": 3.42}, "in_r²SCAN": {"with_no_vacancy": {"distance_from_the_site_Å": 0.6, "neighbours": {"N": {"count": 5, "shortest_Å": 2.47, "mean_Å": 2.72}, "Si": {"count": 4, "shortest_Å": 3.04, "mean_Å": 3.28}, "Ti": {"count": 9, "shortest_Å": 3.15, "mean_Å": 3.39}}, "charge_e": 0.72, "volume_Å³": 15.6, "moment_μB": 0.0}, "at_the_start": {"neighbours": {"N": {"count": 5, "shortest_Å": 2.4, "mean_Å": 2.67}, "Si": {"count": 3, "shortest_Å": 3.21, "mean_Å": 3.29}, "Ti": {"count": 9, "shortest_Å": 3.01, "mean_Å": 3.51}}, "charge_e": 0.76, "volume_Å³": 16.1, "moment_μB": 0.0, "cell's_moment_μB": 0.7, "atoms_near": "N 0.64 -2.24 0.59; N -2.08 -0.99 -0.86; N 1.49 1.63 1.23; N 2.82 -0.63 -0.72; N -0.48 0.60 2.90; Ti -0.41 2.24 1.97; Si -0.69 2.61 -1.74; N -0.53 3.22 -0.09; Ti 1.55 2.90 -0.14; Si -2.75 -1.79 0.46; Si 0.38 -0.05 -3.32; Ti 2.46 -2.28 0.70; Ti 3.26 0.77 0.74; Ti -1.41 -2.07 -2.47; N -2.53 1.99 1.55"}}, "notes_on_the_results": {"doubts": ["For the host's own atom: The motion across the top is chiefly that of other atoms, so the barrier of the hopping atom's own step may differ."]}}], "run_times": ["r²SCAN relaxations and elastic bands in our DFT code, for a hop into a vacancy, 4 runs (119 atoms): 31 to 42 s each on one H200.", "searches for lower electronic states, and single points in r²SCAN, PBEsol and RPBE, in our DFT code, 6 runs (119 to 120 atoms): 40 to 140 s each on one H200.", "a search for paths on the learned potential PET-MAD-S 1.6, 4 runs (119 atoms): 66 to 661 s each on 4 vCPUs (AMD EPYC).", "r²SCAN relaxations and elastic bands in our DFT code, for a hop into a vacancy, 4 runs (119 atoms): 18 to 54 s each on one H100.", "searches for lower electronic states, and single points in r²SCAN, PBEsol and RPBE, in our DFT code, 9 runs (119 to 120 atoms): 36 to 121 s each on one H100.", "r²SCAN relaxations in our DFT code, of a guest on the host's site, 4 runs (120 atoms): 165 to 366 s each on 8 vCPUs (AMD EPYC 9755).", "r²SCAN relaxation of an element's crystal in our DFT code, 2 runs (1 to 2 atoms): 8 to 12 s each on 8 vCPUs (AMD EPYC).", "PBEsol relaxation of an element's crystal in our DFT code, 2 runs (1 to 2 atoms): 7 to 8 s each on 8 vCPUs (AMD EPYC).", "RPBE relaxation of an element's crystal in our DFT code, 2 runs (1 to 2 atoms): 8 s each on 8 vCPUs (AMD EPYC)."]}